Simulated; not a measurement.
{"formula": "PbGe2Cl6", "space_group": "C2/c", "property": "relaxed structure and formation energy", "method": {"name": "r²SCAN+rVV10", "program": "dft", "known_error": "On crystals of molecules or chains in our tests, it missed measured formation enthalpies by 0.07 eV per atom and volumes by 3% on average. Its competing phases and elements may have used any of our builds. Put on one zero, their energies agreed within 0.13 meV per atom in nine of ten, but about one magnetic run in fifty ended in another state."}, "notes": ["The values with spin–orbit coupling rest on a further run, with no atom moved. All the others leave it out. In our tests on four compounds of Pb, formation energies lay 0.12 eV per atom below measured enthalpies on average without the coupling, and 0.03 below with it.", "The hull is built from a list of measured and predicted phases of these elements, in the same method. Most of those were relaxed by a learned potential and then loosely by DFT, which in a few left the potential's cell as it was.", "Without spin–orbit coupling, which lowers free atoms of Tl, Pb, Bi and Po, the cohesive energy is too high.", "A label such as Cl1 counts that element's sites, in the structure's order.", "The formation energy is relative to fcc Pb, diamond Ge and Cl₂ molecules.", "Our list of phases has no other structure of this formula, so none was compared.", "Without spin–orbit coupling, the gap in r²SCAN+rVV10 of a halide of Tl or Pb is typically about 10% too narrow."], "caution": "Some of these results are doubtful; see the notes after them.", "values": {"formation_energy_eV_per_atom": -1.064, "energy_above_hull_meV_per_atom": 66, "cohesive_energy_eV_per_atom": 3.19, "band_gap_eV": 3.29, "gap_is_direct": false, "least_direct_gap_eV": 3.37, "density_g_per_cm3": 3.83, "volume_Å3_per_atom": 27.2, "magnetic_order": "none", "formation_energy_with_spin_orbit_eV_per_atom": -1.031, "band_gap_with_spin_orbit_eV": 3.2, "least_direct_gap_with_spin_orbit_eV": 3.28, "dimensions_of_bonding": 1, "is_polar": false, "nearest_neighbours_Å": {"Ge–Cl": 2.31, "Pb–Cl": 2.73}, "neighbours": {"Pb": "6 Cl (2 at 2.73, 2 at 2.84 and 2 at 3.20 Å)", "Ge": "5 Cl (3 at 2.31 to 2.51 and 2 at 3.09 to 3.10 Å) [GeCl₃ trigonal pyramid; 2 more Cl at 3.55 to 3.62 Å]", "Cl1": "2 Pb at 2.73 and 2.84 Å and 1 Ge at 3.09 Å", "Cl2": "2 Ge at 2.47 and 2.51 Å (87° apart)", "Cl3": "2 Ge at 2.31 and 3.10 Å and 1 Pb at 3.20 Å"}, "shortest_distances_of_other_pairs_Å": {"Ge–Ge": 3.43}, "lowest_mixture_of_other_formulas": [{"formula": "GeCl4", "space_group": "P2_1/c", "share_of_atoms": 0.556, "formation_energy_eV_per_atom": -1.155, "structure_is_from": "the Materials Project"}, {"formula": "PbCl2", "space_group": "Pnma", "share_of_atoms": 0.333, "formation_energy_eV_per_atom": -1.464, "structure_is_from": "the Materials Project"}, {"formula": "Ge", "share_of_atoms": 0.111}], "energy_above_that_mixture_meV_per_atom": 66}, "structure": {"cell": {"a": 15.396, "b": 10.029, "c": 6.564, "beta": 104.92}, "sites": [["Pb", "4e", 0, 0.1349, 0.25], ["Ge", "8f", 0.2135, 0.4508, 0.0132], ["Cl", "8f", 0.1016, 0.0701, 0.6642], ["Cl", "8f", 0.1038, 0.4256, 0.667], ["Cl", "8f", 0.1804, 0.2591, 0.1724]], "relaxed_in": "r²SCAN+rVV10", "before_relaxation": {"source": "a calculated one from the Alexandria database", "space_group": "C2/c", "cell": {"a": 15.491, "b": 11.671, "c": 7.061, "beta": 93.52}, "sites": [["Pb", "4e", 0, 0.1034, 0.25], ["Ge", "8f", 0.2415, 0.4155, 0.0645], ["Cl", "8f", 0.1012, 0.0669, 0.6044], ["Cl", "8f", 0.1471, 0.4609, 0.7933], ["Cl", "8f", 0.1636, 0.2459, 0.148]]}}, "notes_on_the_results": {"notes": ["DFT reaches this structure both by itself and after a learned potential has taken the relaxation's first steps. No distortion of lower symmetry was looked for, except any that an order of spins or orbitals brings, so the crystal may be unstable against one.", "The crystal's relaxation moved far from the starting structure.", "Through its 6 Cl, Pb shares edges with 2 Pb, and corners with 8 Ge. Through its 5 Cl, Ge shares an edge with 1 Ge, and corners with 4 Pb and 2 Ge (Ge–Cl–Ge 87°).", "The strongest bonds, judged by their lengths, form chains, and the shortest contact between those is Ge–Cl at 3.10 Å.", "No moments survive from a start with parallel spins.", "The band gap is indirect, from Γ to the zone-boundary point k = (1, 0, 0). The least direct gap lies at Γ. Here k is in the reciprocal axes of the conventional cell."]}, "run_times": {"relaxation_and_ground_state": ["The learned potential PET-MAD, first guess at the structure, which DFT may not use (18 atoms): 19 s on 4 vCPUs (AMD EPYC).", "r²SCAN+rVV10 single point, 2 runs (18 atoms, spin-polarised): 12 s (24 k-points) and 18 s (16 k-points) on 16 vCPUs (Intel Xeon).", "r²SCAN+rVV10 single point (18 atoms, 12 k-points): 12 s on 4 vCPUs (Intel Xeon).", "r²SCAN+rVV10 relaxation, 5 runs (18 atoms): from 8 s (24 k-points, 2 steps) to 29 s (12 k-points, 11 steps) on 16 vCPUs (Intel Xeon), summing to 78 s.", "r²SCAN+rVV10 single point with band energies, 2 runs (18 atoms, 24 k-points): 7 s (bands at 10 k-points) and 20 s (bands at 54 k-points) on 16 vCPUs (Intel Xeon).", "r²SCAN+rVV10+SOC single point with band energies (18 atoms, 12 k-points, bands at 12 k-points): 16 s on 16 vCPUs (Intel Xeon).", "Together these used 42 vCPU-minutes."]}}